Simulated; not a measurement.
{"formula": "CeCr2Si2C", "space_group": "P4/mmm", "property": "magnetic moments under pressure", "method": {"name": "r²SCAN, from cells of slightly less and more volume with the shape and atoms relaxed, at 0 K", "program": "dft", "known_error": "In our tests of r²SCAN on three strongly magnetic metals, the net moment's fall with pressure was within 12% of the measured one in two of them, but three times too small in YFe₂, and in 29 crystals whose d ln m/d ln V was 1 or more, another meta-GGA found no magnetic order in half, and typically differed by a factor of two in the rest."}, "notes": ["r²SCAN can give V, Cr or Mn moments that are too large, or that the real metal lacks, and may then make it far too soft. In one test, on ten metals in which a third or more of the atoms were of those elements and had at least 1 μB, three bulk moduli were 24 to 43% below the measured ones, and the rest within 18%.", "The remaining notes are on the crystal's structure and ground state.", "r²SCAN leaves the 4f electron of trivalent Ce at the Fermi level, which can make an insulator a metal. A partly filled 4f shell has several states in r²SCAN, and a calculation can end in one that is up to 0.1 eV per atom above the lowest.", "r²SCAN can give a metal moments that are too large, or that the real one lacks, and can choose the wrong order."], "caution": "Some of these results are doubtful; see the notes after them.", "structure": {"cell": {"a": 3.979, "c": 5.407}, "sites": [["Ce", "1a", 0, 0, 0], ["Cr", "2e", 0, 0.5, 0.5], ["Si", "2h", 0.5, 0.5, 0.2199], ["C", "1b", 0, 0, 0.5]], "relaxed_in": "r²SCAN", "starting_structure": "a measured one from the Crystallography Open Database"}, "values": {"log_moment_slope_with_log_volume": 3.04, "hydrostatic_bulk_modulus_GPa": 138}, "ground_state": {"method": "r²SCAN", "program": "dft", "energy_above_hull_meV_per_atom": 0, "magnetic_order": "ferromagnetic"}, "notes_on_the_results": {"notes": ["With 2% less and more volume (steps of 0.02 in ln V), and the shape and atoms relaxed, in the same magnetic order, the pressure changes by +2.83 and −2.67 GPa, which is a bulk modulus of 138 GPa. Each 1% of volume changes a by 0.28% and c by 0.45%.", "The integral of the spin density's size, which is 0.77 μB per atom, changes by −6.50% when squeezed and by +5.64% when stretched, so d ln m/d ln V is 3.04. The net moment changes by −0.230 and +0.186 μB per formula unit.", "Its elastic constants didn't settle whether the structure is mechanically stable, and these results are for it with its symmetry kept."]}, "run_times": {"this_property": ["r²SCAN relaxation in a fixed cell, 5 runs (6 atoms, 972 k-points, spin-polarised): from 37 s (1 step) to 48 s (3 steps) on 16 vCPUs (AMD EPYC), summing to 3.6 min."]}}